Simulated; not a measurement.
{"formula": "CsCd2VCl8", "space_group": "P-1", "property": "magnetic ground state among collinear orders", "method": {"name": "r²SCAN+U+rVV10 (U = 1 eV on V)", "program": "dft", "known_error": "On oxides and halides with a U in our tests, it told rightly whether a magnet has a net moment or is an antiferromagnet in 158 of 184, missed measured ordered moments by 0.3 μB on average, and gave an order to 10 of 11 that really have none. Its competing phases and elements may have used any of our builds. Put on one zero, their energies agreed within 0.13 meV per atom in nine of ten, but about one magnetic run in fifty ended in another state."}, "notes": ["The moments are spins alone, and a site's is that within a sphere whose radius is about 0.4 of its atom's shortest bond.", "In our tests on five chlorides and bromides, the gap in r²SCAN with a U was up to 1.5 eV too narrow.", "With a U, an order of the d orbitals can distort a crystal far more than it really does."], "caution": "Some of these results are doubtful; see the notes after them.", "structure": {"cell": {"a": 6.062, "b": 6.655, "c": 9.339, "alpha": 85.91, "beta": 77.14, "gamma": 62.97}, "sites": [["Cs", "1a", 0, 0, 0], ["Cd", "2i", 0.2906, 0.4451, 0.328], ["V", "1b", 0, 0, 0.5], ["Cl", "2i", 0.1903, 0.2307, 0.5538], ["Cl", "2i", 0.2335, 0.7096, 0.6484], ["Cl", "2i", 0.3087, 0.3369, 0.085], ["Cl", "2i", 0.3207, 0.8281, 0.2914]], "relaxed_in": "r²SCAN+U+rVV10 (U = 1 eV on V)", "starting_structure": "a calculated one from the Alexandria database"}, "values": {"magnetic_order": "antiferromagnetic", "kind_of_order_is_decided_in_this_method": true, "net_moment_μB_per_formula_unit": 0.0, "site_moments_μB": {"V": [1.74, -1.74]}, "list_of_orders": [{"order": "the ground state's order (spins opposed in all of the V–V pairs at 6.06 Å, half at 6.66 Å and none at 9.34 Å)", "energy_meV_per_magnetic_atom": -0.9}, {"order": "spins opposed in all of the V–V pairs at 6.06 Å, half at 6.66 Å and all at 9.34 Å", "energy_meV_per_magnetic_atom": -0.9}, {"order": "spins opposed in none of the V–V pairs at 6.06 Å, all at 6.66 Å and all at 9.34 Å", "energy_meV_per_magnetic_atom": -0.1}, {"order": "spins opposed in none of the V–V pairs at 6.06 Å, all at 6.66 Å and none at 9.34 Å", "energy_meV_per_magnetic_atom": -0.1}, {"order": "parallel spins", "energy_meV_per_magnetic_atom": 0}]}, "ground_state": {"method": "r²SCAN+U+rVV10", "program": "dft", "energy_above_hull_meV_per_atom": 73}, "notes_on_the_results": {"notes": ["By their coarse meshes of k-points, the list's energies can be several meV off.", "The lowest orders that were compared lie within 1 meV per magnetic atom of each other, so in this method the crystal would order only below about 10 K, if at all, unless other pairs of spins couple more strongly.", "The crystal's relaxation began in space group C2/m with 12 atoms in the primitive cell, and didn't keep that symmetry.", "Spins are opposed in all of the V–V pairs at 6.06 Å and in half at 6.66 Å. The spins form alternating (110) layers, 5.3 Å apart. With its spins parallel, the net moment is 2.00 μB per formula unit, which counts the spin outside the spheres too.", "This is the lowest state found from 13 collinear starts. The list's distances and energies, per V, are from rougher runs with fewer k-points, on the structure relaxed from parallel spins. With the full k-points, and relaxed only where that promised a gain, this state lies 0.9 meV per V below parallel spins. Relaxing this order promised next to no gain, so its structure is the one to which the parallel start relaxed. The list leaves out further states, from 0.0 up.", "The electrons with a U may settle in several states, and this is the lowest that a search found in this cell. The orbitals with a U have less symmetry than the starting structure, and the atoms were free to follow."]}}